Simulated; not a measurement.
{"formula": "La5In4", "space_group": "C2/m", "property": "plasma frequency and Fermi velocity", "method": {"name": "r²SCAN", "program": "The DFT code and BoltzTraP2 26.3.1", "known_error": "In our tests on 28 metals, its plasma frequencies missed the measured ones by 13% in the median and were mostly too high, most of all in the magnets Fe and FeSn, at 1.7 and 2.6 times the measured."}, "notes": ["BoltzTraP2 interpolated the bands from 1543 irreducible k-points. The sums over the Fermi surface are at 300 K, without spin–orbit coupling. The plasma frequency is Drude's, unscreened. All electrons are taken to have one mean free path λ, which isn't calculated. Correlations that make electrons heavier are left out.", "These are the figures of the magnetic order that is given, and can change much with that order."], "caution": "The crystal's structure or ground state is in some doubt; see the notes after the results.", "structure": {"cell": {"a": 11.773, "b": 5.007, "c": 11.255, "beta": 114.2}, "sites": [["La", "2a", 0, 0, 0], ["La", "4i", 0.0919, 0, 0.3907], ["La", "4i", 0.2502, 0, 0.8232], ["In", "4i", 0.3765, 0, 0.3877], ["In", "4i", 0.4401, 0, 0.1593]], "relaxed_in": "r²SCAN", "starting_structure": "a calculated one from the Alexandria database"}, "values": {"plasma_frequency_eV": 1.79, "rms_fermi_velocity_1e5_m_per_s": 2.53, "resistivity_times_mean_free_path_1e-16_ohm_m2": 41.8, "lowest_plasma_frequency_eV": 1.6, "highest_plasma_frequency_eV": 1.98, "resistivity_times_mean_free_path_along_best_axis_1e-16_ohm_m2": 34.3, "resistivity_times_mean_free_path_along_worst_axis_1e-16_ohm_m2": 53.0, "spin_polarisation_of_current_percent": 40}, "ground_state": {"method": "r²SCAN", "program": "dft", "energy_above_hull_meV_per_atom": 34, "magnetic_order": "ferromagnetic"}, "notes_on_the_results": {"notes": ["The plasma frequency is 1.98 eV at 6° from c, 1.76 at 6° from the normal to the bc plane and 1.60 along b, with a root mean square of 1.79.", "The resistivity times λ is 34.3 × 10⁻¹⁶ Ω m² at 9° from c, 42.0 at 9° from the normal to the bc plane and 53.0 along b, with a harmonic mean of 41.8.", "The mean plasma frequency is 1.50 eV for the majority spin and 0.98 eV for the minority spin, which add in squares. In these sums the two spins have 0.48 and 0.16 states per eV and atom, with root-mean-square velocities of 2.45 and 2.74 × 10⁵ m/s. With one relaxation time, the current's spin polarisation is 40%, in favour of the majority spin.", "The remaining notes are on the crystal's structure and ground state.", "DFT often gives a metal weak moments that the real one lacks, so this one's may not be real."]}, "run_times": {"this_property": ["r²SCAN single point with band energies, 8 runs (9 atoms, 288 k-points, spin-polarised): from 32 s (bands at 69 k-points) to 79 s (bands at 771 k-points) on 16 vCPUs (AMD EPYC), summing to 7.8 min.", "BoltzTraP2, band interpolation and Boltzmann transport, 4 runs (9 atoms): from 4 s (15 bands, 69 irreducible k-points) to 12 s (16 bands, 1,543 irreducible k-points) on 4 vCPUs (AMD EPYC), summing to 24 s.", "Together these used 2.1 vCPU-hours."]}}